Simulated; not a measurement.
{"formula": "Ca3Al2As4", "space_group": "C2/c", "property": "point defect", "of": {"defect": "Li on Ca's site", "site": ["Ca", "8f", 0.1214, 0.372, 0.9758]}, "method": {"name": "HSE06 supercell at one k-point, with the atoms held where r²SCAN left them after a search in PBEsol, and corrected for its size", "program": "VASP 6.6.1, with our DFT code for the band gap and the permittivities, and pydefect 0.10.1 for the correction", "known_error": "Only two deep acceptors' levels were checked, which were 0.06 and 0.13 eV deeper than measured."}, "notes": ["Only the nearest neighbours are listed, so longer bonds may be left out.", "A shallow level's depth isn't the hybrid's own, since the model takes its mass and permittivity from the study in r²SCAN.", "The remaining notes are on the crystal's structure and ground state.", "The gap in r²SCAN is typically 20 to 30% too narrow, by our tests."], "caution": "Some of these results are doubtful; see the notes after them.", "values": {"host_band_gap_eV": 1.73, "stable_charges": [0, -1], "transition_levels": [{"charges": "0/-1", "above_valence_band_eV": 0.01, "below_conduction_band_eV": 1.72, "kind": "shallow acceptor"}]}, "structure": {"cell": {"a": 12.982, "b": 10.108, "c": 6.636, "beta": 90.79}, "sites": [["Ca", "4e", 0, 0.0988, 0.25], ["Ca", "8f", 0.1214, 0.372, 0.9758], ["Al", "8f", 0.2038, 0.1241, 0.5891], ["As", "8f", 0.1115, 0.3294, 0.4763], ["As", "8f", 0.1544, 0.088, 0.9381]], "relaxed_in": "r²SCAN", "starting_structure": "a calculated one from the Materials Project"}, "ground_state": {"method": "r²SCAN", "program": "our DFT code", "energy_above_hull_meV_per_atom": 0, "magnetic_order": "none"}, "notes_on_the_results": {"notes": ["Charges from +1 to −1 were calculated, in a supercell of 54 atoms whose images lie 10.1 Å apart. There, at one mean-value k-point, away from Γ, VASP relaxed eight defect structures with PBEsol, and then, with r²SCAN, the best at each charge that the defect held. A relaxation stops, often at its first step in the second functional, once it is predicted to gain under 4 meV more in the first or 8 meV in the second, and that gain is counted. One that runs out of steps may have up to 50 meV left. The size correction (after Kumagai and Oba) uses a static permittivity of 14 to 24 by axis. Of two sites it is on the one that is lowest at a charge of −1, by 0.06 eV in PBEsol. Its other charges were started only there, and on another site its levels may differ.", "VASP then ran HSE06 on two of the defect's structures and on the perfect cell, with the atoms held. Those are the states that were stable in r²SCAN or might become so, and the hybrid hasn't tested any other charge. The valence-band top is the perfect cell's highest level, moved by r²SCAN's step from its k-point to the true top, and the gap of 1.7 eV is HSE06's by our DFT code.", "As the Fermi level rises through the gap, the defect's charge goes from 0 to −1. (0/−1) is shallow: no deeper state of its hole was found, and a hydrogen-like model with a calculated band mass of 0.33 free-electron masses binds it by roughly 0.015 eV. No positive state was found to be stable in the gap.", "Counting from the valence-band top, the study from r²SCAN's energies, in the same gap, has (0/−1) shallow, about 0.015 eV from the valence-band top by a hydrogen-like model.", "At a charge of −1, it has 5 As at 2.73 to 3.35 Å and 1 Al at 3.35 Å, where Ca had 6 As at 2.91 to 3.35 Å and 1 Al at 3.44 Å (of which 1 As is now 3.66 Å away), and lies 0.3 Å off the site.", "In HSE06 some of the charge is in a band at a charge of 0, so that state is left out.", "These further numbers aren't settled. A state at a charge of 0 isn't counted, since some of the charge is in a band. If it is counted, then by HSE06's own states, at 0 and −1, (0/−1) lies 0.13 eV inside the valence band. The energy of so spread a hole depends on the cell. At its one k-point, the perfect crystal's highest filled level lies 0.36 eV below the valence-band top, and the hole gains up to 0.10 eV by exchange with itself.", "Another form of this crystal is 4 meV per atom lower, so this one may be unstable to a distortion that this supercell can't hold."]}, "run_times": {"this_property": ["Our DFT code, r²SCAN single point (18 atoms, 24 k-points): 9 s on 4 vCPUs (AMD EPYC).", "Our DFT code, HSE06 single point with band energies (18 atoms, 36 k-points, bands at 1 k-point): 2.3 min on 32 vCPUs (AMD EPYC).", "Our DFT code, r²SCAN single point with band energies (18 atoms, 50 k-points, bands at 4 k-points): 15 s on 4 vCPUs (AMD EPYC).", "Our DFT code, r²SCAN DFPT Γ-point phonons, permittivity and Born charges with their ground state (18 atoms, 54 k-points, further k-points of its own for the field's response): 3.0 min on 16 vCPUs (AMD EPYC).", "pydefect, finite-size charge corrections, 8 runs: 2 s each on 4 vCPUs (Intel Xeon), summing to 16 s.", "Its runs, timed or not, include those on the perfect crystal, and the semilocal search for the defect's structures."]}}